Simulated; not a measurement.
{"material": "Ni3Si", "structure_type": "L12", "space_group": "Pm-3m (221)", "method": "Plane-wave PAW DFT, on a perfect, fully ordered crystal. r²SCAN, PBEsol and RPBE each relaxed it at 0 K within its space group, and searched its primitive cell for a lower electronic or magnetic state. Each keeps its own lattice. The main method is r²SCAN, whose lattice and moments any further method takes, with no such search. Spin–orbit coupling is left out unless it's named. Each film or square line is a flawless single crystal at 295 K, with the bulk's bands, and with walls that are assumed to scatter every electron diffusely. Grain boundaries, liners, surface states and confinement are left out, so the narrowest widths only show that model's limit. It's solved in the relaxation-time approximation, in which each state takes the transport time of the nearest patch of the Fermi surface in the bulk's full Boltzmann solution for scattering by phonons. A mean is over 192 evenly spread orientations, as for long grains in series.", "lab_check": "This model passed its lab check on elemental metals' films. With diffuse faces the main method differed from 16 measured rises in resistivity of thin single-crystal films, of 6 elemental metals and nearly all from one laboratory, by 39% on average (12 too low), where our limit for passing is 50%, and gave about half of the one magnet's. It differed from 12 less certain values by a factor of 1.5 on average. An earlier study of this model missed a stricter limit on more films. Lines are unchecked. No compound has a firm check.", "conventional_cell_by_method": {"r²SCAN": {"a_A": 3.4641}, "PBEsol": {"a_A": 3.4611}, "RPBE": {"a_A": 3.5339}}, "primitive_cell_in_r²SCAN": {"vectors_A": [[3.4641, 0.0, 0.0], [0.0, 3.4641, 0.0], [0.0, 0.0, 3.4641]], "fractional_sites": [["Si", 0.0, 0.0, 0.0], ["Ni", 0.0, 0.5, 0.5], ["Ni", 0.5, 0.5, 0.0], ["Ni", 0.5, 0.0, 0.5]]}, "largest_difference_from_a_fuller_solution_on_the_Cartesian_axes_at_5_to_20_nm_percent": {"r²SCAN": 0.7, "PBEsol": 0.4, "RPBE": 0.9}, "widths_nm": [2, 3, 4, 5, 7, 10, 15, 20, 30, 50], "mean_resistivity_uohm_cm": {"r²SCAN": {"bulk": 35.2, "film": [95.9, 77.6, 67.9, 61.8, 54.5, 48.8, 44.3, 41.9, 39.6, 37.8], "line": [164.0, 122.0, 101.0, 87.7, 72.8, 61.5, 52.6, 48.2, 43.8, 40.3]}, "PBEsol": {"bulk": 34.7, "film": [101.0, 81.5, 70.9, 64.3, 56.4, 50.1, 45.1, 42.5, 39.8, 37.7], "line": [177.0, 131.0, 107.0, 93.0, 76.7, 64.3, 54.5, 49.5, 44.6, 40.6]}, "RPBE": {"bulk": 43.3, "film": [116.0, 94.2, 82.8, 75.6, 67.0, 60.2, 54.7, 51.9, 49.0, 46.7], "line": [194.0, 145.0, 121.0, 106.0, 88.6, 75.4, 65.0, 59.7, 54.2, 49.8]}}, "least_and_most_of_the_orientations_tried_in_r²SCAN_uohm_cm": {"film": {"5 nm": [52.0, 70.2], "10 nm": [44.4, 52.9], "20 nm": [40.0, 43.8]}, "line": {"5 nm": [72.0, 98.3], "10 nm": [54.3, 66.0], "20 nm": [44.9, 50.1]}}, "by_top_face_in_r²SCAN_uohm_cm": {"(001), with the current along [100]": {"film": {"5 nm": 52.0, "10 nm": 44.4, "20 nm": 40.0}, "line": {"5 nm": 72.0, "10 nm": 54.3, "20 nm": 44.9}}, "(001), with the current at right angles to [100]": {"film": {"5 nm": 52.0, "10 nm": 44.4, "20 nm": 40.0}, "line": {"5 nm": 72.0, "10 nm": 54.3, "20 nm": 44.9}}, "(110), with the current along [001]": {"film": {"5 nm": 57.6, "10 nm": 46.8, "20 nm": 41.0}, "line": {"5 nm": 73.7, "10 nm": 55.5, "20 nm": 45.7}}, "(110), with the current at right angles to [001]": {"film": {"5 nm": 70.2, "10 nm": 52.9, "20 nm": 43.8}, "line": {"5 nm": 83.8, "10 nm": 60.3, "20 nm": 47.8}}, "(111), with the current along [10-1]": {"film": {"5 nm": 63.6, "10 nm": 49.8, "20 nm": 42.4}, "line": {"5 nm": 84.7, "10 nm": 60.7, "20 nm": 48.0}}, "(111), with the current at right angles to [10-1]": {"film": {"5 nm": 63.6, "10 nm": 49.8, "20 nm": 42.4}, "line": {"5 nm": 91.3, "10 nm": 62.9, "20 nm": 48.7}}}, "mean_resistivity_of_a_10_nm_line": {"range_across_methods_as_percent_of_their_mean": 21.0, "over_copper's_in_the_same_functional": {"r²SCAN": 7.57, "PBEsol": 8.01, "RPBE": 8.69}}, "mean_resistivity_of_a_5_nm_line": {"range_across_methods_as_percent_of_their_mean": 19.0, "over_copper's_in_the_same_functional": {"r²SCAN": 6.04, "PBEsol": 6.48, "RPBE": 6.86}}, "run_times": ["r²SCAN relaxation of the crystal, with a search for lower electronic states, in the DFT code (4 atoms): 33 s on 16 vCPUs (AMD EPYC).", "PBEsol relaxation of the crystal, with a search for lower electronic states, in the DFT code (4 atoms): 21 s on 32 vCPUs (AMD EPYC).", "RPBE relaxation of the crystal, with a search for lower electronic states, in the DFT code (4 atoms): 29 s on 32 vCPUs (Intel Xeon).", "r²SCAN phonons and phonon-limited resistivity, in the DFT code (4 atoms): 279 s on 32 vCPUs (AMD EPYC).", "PBEsol phonons and phonon-limited resistivity, in the DFT code (4 atoms): 211 s on 32 vCPUs (AMD EPYC).", "RPBE phonons and phonon-limited resistivity, in the DFT code (4 atoms): 229 s on 32 vCPUs (AMD EPYC)."]}